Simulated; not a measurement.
{"material": "amorphous Zr₂Al₂O₇", "defect": "Rh in place of Al", "method": "These results are calculated by density functional theory, in the hybrid HSE06 unless a key names another functional. The film is modelled by 6 periodic cells, with no surface, which were chosen from 8 for a low energy and a wide gap. First the learned potential PET-MAD-S 1.6 quenched them from the melt at about 60 K/ps, with springs to keep hot anions from pairing. r²SCAN then aged each by keeping whichever of over 100 local disturbances lowered it, and r²SCAN+rVV10 relaxed it to zero stress. Plain r²SCAN then relaxed its atoms once more. Each site is a random Al atom of a cell. The film only relaxes about the defect, and isn't melted or annealed with it, so an impurity that was there during growth may be bonded otherwise. Our plane-wave PAW DFT code relaxed each charge at fixed volume and spin, first in r²SCAN (500 eV) from distorted starts and from the neighbouring charges' structures, and then in HSE06 (450 eV) from the best of those, at Γ. Spin–orbit coupling and zero-point motion are left out. Charged cells have Kumagai and Oba's correction, and vertical levels that of Gake et al., both in our own code, with the film's dielectric constants from perturbation theory in r²SCAN, at Γ in one to three of its cells.", "known_error": "In our tests, mostly on vacancies, H and main-group guests in oxides and nitrides, a site's thermodynamic level in HSE06 moved by 0.05 eV in VASP at the same structures (root mean square), by 0.2 in a cell four times as large, and by 0.2 with 60% more starts, which moved a mean of six sites by 0.1. Most hardly moved, and a few by 1 eV or more. Those starts moved HSE06's vertical levels by 0.4 eV, and formation energies in both HSE06 and r²SCAN by 0.2, apart from two sites in Si₃N₄. Where we compared them, HSE06's gaps of such cells lay from about 1.5 eV under measured ones (SiO₂ and AlN) to about 1 over (Nb₂O₅), so whether a level near an edge is in a real film's gap isn't settled.", "check_against_measurements": "In HSE06, eleven vertical levels in amorphous oxides were 0.9 eV from measured absorption, photoemission and detrapping energies (root mean square), which misses our bar of 0.6, though an absorption also has the attraction that these leave out. The error in a change was 1.2 eV, against 2.1 for predicting none. HSE06's thermodynamic levels in two silicate glasses failed against redox potentials in melts: under 80% of pairs were in order, and changes were worse than predicting none. A melt compensates each charge and these cells don't, and the errors follow the defect's charge, by about 1 eV for each unit.", "definitions": "A level is the Fermi level at which two relaxed charges are equal in energy, whatever barrier lies between them. A vertical level keeps the atoms of its first charge, and has no attraction between electron and hole. Each method's edges are its own highest filled and lowest empty levels of the same cell with nothing added. They can be tail states, and they and the film's own traps can lie on the miscoordinated atoms that a fast quench leaves. U is the level at which a charge gains an electron less that at which it loses one. It is given only at sites where every carrier is on or beside the defect, and the spin on the Rh changes in both steps with no bond between anions made or broken, so its mean needn't be the difference of the mean levels. A carrier counts as spread if under about half of it lies in a sphere of 15 atoms' volume. So small a cell can't hold a shallow, hydrogen-like state. A state with no unpaired electron is spin-restricted. Each method has its own state of each charge, which is the lowest that it found, except that one with a spread carrier has to be 0.7 eV lower to count, and one with a carrier trapped elsewhere 0.5 eV. Charges that weren't tried can be lower, as the film itself can trap further carriers. A bond is any contact within 0.45 Å of the covalent radii's sum that no third atom bridges at over 80°. Formation energies have the Fermi level at the method's own valence edge, and exchange atoms with fcc Rh and fcc Al. They leave out what the glass itself gained, where undoing the defect shows a gain. If the Rh held all the change, its formal valence would be the charge plus 3.", "charges_tried": ["+1", "0", "−1", "−2"], "sites": 6, "levels": [{"charges": "+1/0", "above_valence_edge_in_hse06_ev": {"mean": 1.53, "standard_deviation": 0.14, "sites": 6}, "below_conduction_edge_in_hse06_ev": {"mean": 3.74, "standard_deviation": 0.22, "sites": 6}, "above_valence_edge_by_site_in_hse06_ev": [1.71, 1.6, 1.64, 1.41, 1.42, 1.4], "above_valence_edge_in_r2scan_ev": {"mean": 0.98, "standard_deviation": 0.15, "sites": 6}}, {"charges": "0/−1", "above_valence_edge_in_hse06_ev": {"mean": 2.74, "standard_deviation": 0.35, "sites": 6}, "below_conduction_edge_in_hse06_ev": {"mean": 2.53, "standard_deviation": 0.35, "sites": 6}, "above_valence_edge_by_site_in_hse06_ev": [3.14, 2.73, 2.47, 3.2, 2.52, 2.41], "above_valence_edge_in_r2scan_ev": {"mean": 1.97, "standard_deviation": 0.3, "sites": 6}}, {"charges": "−1/−2", "above_valence_edge_in_hse06_ev": {"mean": 3.68, "standard_deviation": 0.36, "sites": 6}, "below_conduction_edge_in_hse06_ev": {"mean": 1.6, "standard_deviation": 0.43, "sites": 6}, "above_valence_edge_by_site_in_hse06_ev": [3.95, 3.93, 3.87, 3.22, 3.87, 3.21], "above_valence_edge_in_r2scan_ev": {"mean": 2.85, "standard_deviation": 0.35, "sites": 6}}], "vertical_levels": [{"from_charge": "+1", "to_charge": "0", "above_valence_edge_in_hse06_ev": {"mean": 2.59, "standard_deviation": 0.17, "sites": 6}, "below_conduction_edge_in_hse06_ev": {"mean": 2.69, "standard_deviation": 0.28, "sites": 6}, "above_valence_edge_by_site_in_hse06_ev": [2.69, 2.52, 2.84, 2.34, 2.51, 2.61]}, {"from_charge": "0", "to_charge": "+1", "above_valence_edge_in_hse06_ev": {"mean": 0.53, "standard_deviation": 0.19, "sites": 6}, "below_conduction_edge_in_hse06_ev": {"mean": 4.75, "standard_deviation": 0.2, "sites": 6}, "above_valence_edge_by_site_in_hse06_ev": [0.76, 0.7, 0.53, 0.51, 0.33, 0.31]}, {"from_charge": "0", "to_charge": "−1", "above_valence_edge_in_hse06_ev": {"mean": 4.37, "standard_deviation": 0.51, "sites": 6}, "below_conduction_edge_in_hse06_ev": {"mean": 0.9, "standard_deviation": 0.4, "sites": 6}, "above_valence_edge_by_site_in_hse06_ev": [4.97, 4.1, 3.95, 4.84, 3.74, 4.64]}, {"from_charge": "−1", "to_charge": "0", "above_valence_edge_in_hse06_ev": {"mean": 1.21, "standard_deviation": 0.19, "sites": 6}, "below_conduction_edge_in_hse06_ev": {"mean": 4.07, "standard_deviation": 0.27, "sites": 6}, "above_valence_edge_by_site_in_hse06_ev": [1.45, 1.32, 1.18, 1.02, 1.3, 0.97]}, {"from_charge": "−1", "to_charge": "−2", "above_valence_edge_in_hse06_ev": {"mean": 4.73, "standard_deviation": 0.44, "sites": 6}, "below_conduction_edge_in_hse06_ev": {"mean": 0.54, "standard_deviation": 0.48, "sites": 6}, "above_valence_edge_by_site_in_hse06_ev": [5.1, 5.14, 4.84, 4.23, 4.92, 4.12]}, {"from_charge": "−2", "to_charge": "−1", "above_valence_edge_in_hse06_ev": {"mean": 2.57, "standard_deviation": 0.28, "sites": 6}, "below_conduction_edge_in_hse06_ev": {"mean": 2.7, "standard_deviation": 0.36, "sites": 6}, "above_valence_edge_by_site_in_hse06_ev": [2.88, 2.56, 2.88, 2.21, 2.58, 2.31]}], "u_by_charge_in_hse06_ev": {"0": {"mean": 1.21, "standard_deviation": 0.34, "sites": 6}, "−1": {"mean": 0.93, "standard_deviation": 0.52, "sites": 6}}, "states_in_hse06": [{"charge": "+1", "sites_by_where_its_carriers_lie": {"on or beside the defect": 6}, "sites_where_it_is_the_lowest_of_the_charges_tried_somewhere_in_the_gap": 6, "sites_by_unpaired_electrons": {"1": 6}, "sites_by_element_with_most_spin": {"Rh": 6}, "spin_on_the_added_Rh_where_the_state_has_unpaired_electrons": {"mean": 0.62, "standard_deviation": 0.03, "sites": 6}, "bonds_of_the_added_Rh": {"O": {"mean_number": 5.5, "mean_length_angstrom": 1.98}}, "formation_energy_in_r2scan_ev": {"mean": 6.4, "standard_deviation": 0.4, "sites": 6}}, {"charge": "0", "sites_by_where_its_carriers_lie": {"on or beside the defect": 6}, "sites_where_it_is_the_lowest_of_the_charges_tried_somewhere_in_the_gap": 6, "sites_by_unpaired_electrons": {"0": 6}, "bonds_of_the_added_Rh": {"O": {"mean_number": 5.5, "mean_length_angstrom": 2.03}}, "formation_energy_in_r2scan_ev": {"mean": 7.38, "standard_deviation": 0.31, "sites": 6}}, {"charge": "−1", "sites_by_where_its_carriers_lie": {"on or beside the defect": 6}, "sites_where_it_is_the_lowest_of_the_charges_tried_somewhere_in_the_gap": 6, "sites_by_unpaired_electrons": {"1": 6}, "sites_by_element_with_most_spin": {"Rh": 6}, "spin_on_the_added_Rh_where_the_state_has_unpaired_electrons": {"mean": 0.82, "standard_deviation": 0.05, "sites": 6}, "bonds_of_the_added_Rh": {"O": {"mean_number": 4.7, "mean_length_angstrom": 2.07}}, "formation_energy_in_r2scan_ev": {"mean": 9.35, "standard_deviation": 0.34, "sites": 6}}, {"charge": "−2", "sites_by_where_its_carriers_lie": {"on or beside the defect": 6}, "sites_where_it_is_the_lowest_of_the_charges_tried_somewhere_in_the_gap": 6, "sites_by_unpaired_electrons": {"0": 6}, "bonds_of_the_added_Rh": {"O": {"mean_number": 4.2, "mean_length_angstrom": 2.08}}, "formation_energy_in_r2scan_ev": {"mean": 12.2, "standard_deviation": 0.56, "sites": 6}}], "film": {"cells": 6, "atoms_in_a_cell": {"Al": 20, "O": 70, "Zr": 20}, "atoms_of_all_its_cells_by_number_of_bonds_in_r2scan": {"Al": {"4": 47, "5": 56, "6": 17}, "O": {"2": 7, "3": 295, "4": 111, "5": 7}, "Zr": {"5": 6, "6": 38, "7": 58, "8": 18}}, "density_in_r2scan_rvv10_g_per_cm3": 4.6, "static_dielectric_constant_in_r2scan": 15.85, "electronic_dielectric_constant_in_r2scan": 3.96, "gap_in_hse06_ev": 5.27, "gap_in_r2scan_ev": 4.08, "cells_found_to_trap_one_hole_stably_with_nothing_added_in_hse06": "6 of 6", "level_of_that_hole_above_valence_edge_in_hse06_ev": {"mean": 0.92, "standard_deviation": 0.11, "sites": 6}, "cells_found_to_trap_one_electron_stably_with_nothing_added_in_hse06": "6 of 6", "level_of_that_electron_above_valence_edge_in_hse06_ev": {"mean": 4.69, "standard_deviation": 0.18, "sites": 6}}, "run_times": ["a batch of r²SCAN relaxations in our DFT code, 116 runs (110 atoms): 10 to 663 s each on 16 vCPUs (AMD EPYC).", "a batch of HSE06 relaxations in our DFT code, 37 runs (110 atoms): 39 to 769 s each on 16 vCPUs (AMD EPYC).", "a batch of HSE06 single points in our DFT code, 6 runs (110 atoms): 346 to 425 s each on 16 vCPUs (AMD EPYC)."]}